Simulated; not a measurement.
{"formula": "Sr4Zr4O11", "space_group": "Pm", "property": "band gap", "method": {"name": "HSE06, without phonons or spin–orbit coupling, but for the values that name the coupling", "program": "dft"}, "notes": ["The change that spin–orbit coupling makes to the gap is from HSE06 made self-consistent with it.", "Coordinates of k are in the reciprocal axes of the conventional cell."], "structure": {"cell": {"a": 5.8, "b": 8.219, "c": 5.841, "beta": 90.09}, "sites": [["Sr", "1a", 0, 0, 0], ["Sr", "1a", 0.4911, 0, 0.5046], ["Sr", "1b", 0.4974, 0.5, 0.4575], ["Sr", "1b", 0.9775, 0.5, 0.942], ["Zr", "2c", 0.4949, 0.2492, 0.9752], ["Zr", "2c", 0.9938, 0.2507, 0.4728], ["O", "1a", 0.5713, 0, 0.9492], ["O", "1a", 0.9277, 0, 0.4508], ["O", "1b", 0.0622, 0.5, 0.492], ["O", "2c", 0.2116, 0.2134, 0.7583], ["O", "2c", 0.2835, 0.2164, 0.2567], ["O", "2c", 0.7112, 0.2834, 0.6877], ["O", "2c", 0.7797, 0.2866, 0.1867]], "relaxed_in": "r²SCAN", "starting_structure": "a calculated one from the Open Quantum Materials Database"}, "values": {"band_gap_eV": 0.74, "gap_type": "indirect", "valence_top_at": "zone-boundary point k = (0.5, 0.5, −0.5)", "conduction_bottom_at": "Γ", "least_direct_gap_eV": 0.83, "least_direct_gap_at": "zone-boundary point k = (0.5, 0.5, −0.5)", "band_gap_with_spin_orbit_eV": 0.73, "least_direct_gap_with_spin_orbit_eV": 0.83}, "ground_state": {"method": "r²SCAN", "program": "dft", "energy_above_hull_meV_per_atom": 57, "band_gap_eV": 0.21, "magnetic_order": "none"}, "notes_on_the_results": {"on_the_method": {"known_error": "In our tests on 27 semiconductors to which it gave under 1 eV, HSE06 missed the measured gap by 0.2 eV on average."}}, "run_times": {"this_property": ["HSE06 single point with band energies, 4 runs (19 atoms): from 17 s (16 k-points, bands at 1 k-point) to 65 s (60 k-points, bands at 5 k-points) on 16 vCPUs (AMD EPYC), summing to 2.6 min.", "r²SCAN+SOC single point with band energies (19 atoms, 54 k-points, with a search for the band edges over many further k-points): 30 s on 16 vCPUs (AMD EPYC).", "HSE06+SOC single point (19 atoms, 16 k-points): 94 s on 16 vCPUs (AMD EPYC).", "HSE06+SOC single point with band energies (19 atoms, 16 k-points, bands at 5 k-points): 5.8 min on 16 vCPUs (AMD EPYC).", "Together these used 2.8 vCPU-hours."]}}